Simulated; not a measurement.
{"property": "adsorption energy", "adsorbate": "SiCl4", "adsorbate_name": "silicon tetrachloride", "adsorbate_formula": "Cl4Si", "surface": "bare α-MoO₃(010)", "series": ["Adsorption of the chlorosilanes on bare α-MoO₃(010), changing the number of Cl", "Adsorption of the compounds MCl4 on bare α-MoO₃(010), changing the central atom M", "Adsorption of SiCl4 on bare oxides, changing the oxide"], "definition": "The energy of the slab with one adsorbate, less those of the relaxed clean slab and the free adsorbate, so that a negative one means binding. It has no zero-point, thermal or spin–orbit term.", "method": "Plane-wave PAW DFT, with a dipole correction and Gaussian smearing of 0.01 eV, extrapolated to none. r²SCAN+rVV10 relaxed the slabs at a cutoff of 570 eV with a shifted 2×2 mesh. rev-vdW-DF2, RPBE-D3, HSE06-D3 and ωB97M-V are self-consistent single points on those structures, at 510 eV (570 for ωB97M-V). D3 is the dftd3 library's, with zero damping for RPBE and Becke–Johnson damping for HSE06. The free adsorbate is in a box, at Γ. The DFT code's cutoffs are the middle of a smooth edge, and its single points have its search for lower electronic states. The slab's runs have no spin, and that with the adsorbate was tested for a magnetic state.", "slab": "The slab was cut from the bulk crystal, with one double layer of octahedra, of which the lower Mo and two in three of their O are held. Its cell has 54 O and 18 Mo, and one adsorbate on one side, which is 0.77 per nm².", "search": "The learned potential PET-MAD with D3 and another learned potential proposed poses from 208 starts and 48 further moves. DFT took a few steps in 10 trials, and went on to relax 4. The search was for the whole molecule, and didn't look for its reactions, whose products may lie much lower. Starts were put in contact, so a barrier may lie between the gas and a structure here.", "known_errors": "Against 25 measured energies of small molecules on bare MgO, TiO₂ and ZnO, r²SCAN+rVV10 passed our check. It missed them by 0.12 eV on average (20% of their mean), always binding too strongly, and changes between like cases by 0.08 eV (23%). The other methods' errors in the energies were 9% in rev-vdW-DF2, 17% in RPBE-D3, 24% in HSE06-D3 and 19% in ωB97M-V. None of those adsorbates had Cl or Si, so this case counts as unchecked. In 76 adsorptions of molecules on silicon and, less often, its oxide and nitride, mostly weak ones, the mean differences from our values corrected to CCSD(T) were 8% (0.05 eV) for r²SCAN+rVV10, 10% for rev-vdW-DF2, 12% for ωB97M-V, 15% for RPBE-D3 and 17% for HSE06-D3. In 70 random cases, two searches that were at least as thorough as this one differed by over 0.05 eV in five (by up to 1.2 eV, or about 50%), and in a sixth only one of them found a minimum with the molecule whole. So a lower structure is missed in a few per cent or more. In 25 cases, 1.3 to 2 times the area moved the energy by 0.02 eV on average (1%), and 0.19 at most. In 27 cases on nine crystalline faces, a slab half as thick again moved it by 0.01 eV on average (1%) and 0.08 at most, but on rutile TiO₂(110) the thickness moved it by up to 0.3 eV (12%).", "notes": ["The face's indices are those of the setting Pbnm. The slab is one sheet, which is too thin for a step that removes Mo."], "adsorption_energy_eV": {"r²SCAN+rVV10": -0.34, "rev-vdW-DF2": -0.26, "RPBE-D3": -0.31, "HSE06-D3": -0.42, "ωB97M-V": -0.36}, "agreement": "The 5 functionals agree on the sign. They span 0.16 eV, or 47% of r²SCAN+rVV10's value.", "in_r²SCAN+rVV10": {"geometry": {"about": "A bond here is a distance within 0.4 Å of the sum of two covalent radii, or 0.3 Å with H.", "binding": "No atom of it is within bonding distance of the surface, and it has no ordinary hydrogen bond.", "pair_that_comes_nearest_to_a_bond_ang": {"adsorbate Cl to surface O": 3.25}, "height_of_its_lowest_Cl_over_the_outermost_O_ang": 1.91, "its_most_changed_bonds_free_and_adsorbed_ang": {"Si–Cl": [[2.022, 2.027], [2.022, 2.027], [2.022, 2.019], [2.022, 2.021]]}, "largest_move_in_the_slab_but_for_H_ang": {"O": 0.08}, "shortest_distance_to_its_periodic_images_ang": 7.71}, "parts_of_the_energy_eV": {"straining_the_slab": 0.01, "straining_the_adsorbate": 0.0, "joining_the_two_in_those_shapes": -0.35}, "rVV10's_term_within_the_whole_eV": -0.26, "bader_charges_e": {"net_on_the_adsorbate's_atoms": 0.03}, "dipole_of_the_free_adsorbate_debye": 0.0, "shift_of_the_vacuum_level_on_adsorption_eV": -0.07, "vibrations": {"about": "Harmonic and unscaled. The slab is fixed. Modes against the surface are rough, and those under 100 cm⁻¹ aren't listed.", "free_per_cm": [614, 611, 611, 416, 218, 218, 218, 145, 145], "adsorbed_per_cm": [612, 609, 600, 414, 219, 218, 216, 149, 149], "change_of_zero_point_energy_on_adsorption_eV": 0.01}, "structure": {"about": "In Å, from the slab's nearest atom, with z along the outward normal.", "cell_ang": [[11.036, 0.0, 0.0], [0.0, 11.71, 0.0], [0.0, 0.0, 27.0]], "adsorbate": ["Si -0.02 -2.54 2.95", "Cl -1.68 -2.02 1.90", "Cl -0.03 -1.55 4.71", "Cl -0.02 -4.53 3.29", "Cl 1.65 -2.02 1.92"], "nearest_atoms_of_the_slab": ["O 0.00 0.00 0.00", "O 0.00 -4.06 -0.02", "O -3.69 -0.08 0.00", "O 3.68 -0.08 0.00", "O -3.69 -4.00 -0.01", "O 3.68 -4.00 -0.01", "O 0.00 -2.09 -1.83", "O -3.68 -2.09 -1.88", "O 3.67 -2.09 -1.88", "Mo 0.00 -3.83 -1.67"]}}, "orbital_levels_from_the_vacuum_eV": {"about": "A thin slab's edges differ from a thick crystal's, and may be those of either face. An empty level within 1.2 eV of the vacuum is left out.", "r²SCAN+rVV10": {"clean_slab_over_the_whole_zone": {"highest_filled": -8.9, "lowest_empty": -6.58}, "free_adsorbate": {"highest_filled": -8.47, "lowest_empty": -1.39}, "clean_slab_on_the_mesh": {"highest_filled": -9.01, "lowest_empty": -6.4}, "with_the_adsorbate_on_the_mesh": {"highest_filled": -8.51, "lowest_empty": -6.33, "shares_of_those_on_the_adsorbate": [0.98, 0.0]}}, "HSE06": {"clean_slab_over_the_whole_zone": {"highest_filled": -9.62, "lowest_empty": -6.35}, "free_adsorbate": {"highest_filled": -9.15, "lowest_empty": -1.26}, "clean_slab_on_the_mesh": {"highest_filled": -9.74, "lowest_empty": -6.15}, "with_the_adsorbate_on_the_mesh": {"highest_filled": -9.17, "lowest_empty": -6.1, "shares_of_those_on_the_adsorbate": [0.98, 0.0]}}}, "runs_below": "They are those on the slab with its adsorbate, and any that ran out of memory. The references' had like inputs, and are left out with their warnings. The first steps were stopped after six on purpose, which the DFT code can call a failure.", "run_times": ["relaxations with a learned potential, and not DFT (77 atoms): 8 s on one shared H100.", "search for poses with the learned potential PET-MAD-S 1.6.0 and D3 (77 atoms): 973 s on 16 vCPUs (AMD EPYC).", "r²SCAN+rVV10 first steps from several poses in the DFT code, 3 runs (77 atoms): 355 to 710 s each on 8 vCPUs (AMD EPYC).", "r²SCAN+rVV10 relaxation, 4 runs (77 atoms): 50 to 480 s each on 8 vCPUs (AMD EPYC).", "r²SCAN+rVV10 forces at displaced structures, for vibrations, in the DFT code (77 atoms): 1,940 s on 8 vCPUs (AMD EPYC).", "r²SCAN+rVV10 single point, 2 runs (77 atoms): 377 to 678 s each on 8 vCPUs (AMD EPYC, Intel Xeon).", "rev-vdW-DF2 and RPBE single points (77 atoms): 75 s on 8 vCPUs (AMD EPYC).", "HSE06 single point (77 atoms): 24 s on one H200.", "ωB97M-V single point (77 atoms): 43 s on one H200."]}